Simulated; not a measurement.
{"material": "amorphous Al₀.₈Y₀.₂O₁.₅ on GaN", "family": "amorphous insulators on GaN and silicon carbide", "design": {"channel": "GaN", "host": "Al", "guest": "Y", "share": 0.2, "nitrogen": 0}, "what": "one cell of amorphous Al₀.₈Y₀.₂O₁.₅", "formula": "Al37Y9O69", "method": "Quenched from the melt with the learned potential PET-MAD, which also gave the vibrations, and relaxed with its cell in r²SCAN (our DFT code). The gap with vibrations is from one snapshot, so its difference from the gap at rest is noisy. A gap is at Γ. It passes over one filled level for every 20 anions, and up to as many empty ones that are spread over fewer than ten atoms. Our DFT code is version 0.2.0, and VASP is version 6.6.1, in our patched build r10. PET-MAD gives forces in two ways, as the gradient of its energy and by a quicker direct prediction, which needn't agree with it. This cell was quenched with the gradient, and the glasses in the method's own check against measurements with the direct forces. The optical permittivity is from r²SCAN in VASP.", "check_against_measurements": {"summary": "Barriers for holes were compared with 18 photoemission values from three groups, mostly of simple oxides on GaN. A change of insulator within one group's values was 0.63 eV off, against 1.03 eV for predicting no change, but among the metal oxides alone it was hardly better than predicting no change. Barriers for electrons failed the same check (1.6 eV off, no better than no change), and oxynitrides, the interface's own dipole and the other properties are unchecked.", "properties": {"barrier for holes": {"bar": "missed, with an error in a change of 0.63 eV, where 0.5 was allowed and predicting no change gives 1.03", "least_change_taken_as_resolved": "0.65 eV"}}, "failed": {"barrier for electrons": "an error in a change of 1.63 eV, against a bar of 0.50 and 1.60 for predicting no change"}}, "known_limit": "Against 12 measured cases on GaN and SiC, ten of this method's conduction edges were within about 0.8 eV, as often high as low. MgO's was about 3 eV too low, and that of an oxide of Al and Ti 1.5 eV too high. So a change in the barrier for electrons between insulators was no better than predicting none.", "caveats": ["By our own rule, a cell is partly crystallised if its cations' strongest Bragg peak is over half a perfect crystal's. Glassy ones have 0.15 to 0.4 of it, and some lie between.", "The hybrid's gaps of these glasses can miss those of real films by about 2 eV either way. Silica's is 9.9 eV against a measured 8.9 (Afanas'ev and Stesmans, 2000), and MgO's barriers on GaN are 2.3 eV for holes and 0.1 for electrons, against a measured 1.2 and 2.8 (Supardan and colleagues, 2019)."], "quench_ps": 13.8, "partly_crystallised": false, "density_g_cm3": 3.681, "optical_permittivity_zz": 3.062, "gap_ev": {"r2scan": 4.481, "hse06": 5.529, "dielectric_dependent_pbe0": 7.022, "dielectric_dependent_pbe0_with_vibrations": 6.993}, "cations": {"Al": {"anions_around": 4.622, "median_bond_angstrom": 1.81}, "Y": {"anions_around": 7.111, "median_bond_angstrom": 2.341}}, "largest_force_left_ev_angstrom": 0.034, "structure_from_learned_potential": {"lattice_angstrom": [[10.947, 0.0, 0.0], [0.0, 10.947, 0.0], [0.0, 0.0, 10.947]], "sites_fractional": [["O", 0.8314, 0.166, 0.6804], ["Al", 0.7415, 0.6979, 0.8522], ["Al", 0.9015, 0.4276, 0.5702], ["O", 0.8181, 0.4051, 0.7079], ["O", 0.9905, 0.2169, 0.8762], ["O", 0.4334, 0.9135, 0.8793], ["O", 0.5422, 0.6099, 0.1412], ["Al", 0.5168, 0.5211, 0.9961], ["O", 0.0498, 0.713, 0.375], ["O", 0.6505, 0.234, 0.5205], ["O", 0.0604, 0.1981, 0.341], ["O", 0.68, 0.8509, 0.8438], ["O", 0.3993, 0.0369, 0.0958], ["O", 0.8505, 0.0205, 0.5088], ["O", 0.8221, 0.6294, 0.3197], ["Al", 0.4727, 0.8087, 0.0065], ["Y", 0.6634, 0.3228, 0.3344], ["O", 0.8565, 0.9953, 0.9027], ["O", 0.5448, 0.2148, 0.2298], ["Y", 0.255, 0.7987, 0.8417], ["Al", 0.9382, 0.3033, 0.2893], ["Al", 0.2033, 0.689, 0.1215], ["Al", 0.6643, 0.4503, 0.6883], ["Y", 0.3549, 0.232, 0.1778], ["Al", 0.699, 0.9693, 0.9678], ["O", 0.5917, 0.0837, 0.9169], ["Al", 0.5457, 0.8892, 0.7616], ["Al", 0.893, 0.1371, 0.9963], ["Al", 0.5591, 0.1183, 0.5756], ["O", 0.9881, 0.9708, 0.231], ["O", 0.0735, 0.562, 0.7586], ["O", 0.6046, 0.8711, 0.0722], ["O", 0.0267, 0.4419, 0.3212], ["O", 0.5864, 0.3258, 0.7652], ["O", 0.4869, 0.4569, 0.3506], ["Al", 0.1401, 0.4163, 0.7358], ["O", 0.7601, 0.8026, 0.5336], ["O", 0.0287, 0.9663, 0.7338], ["O", 0.2196, 0.0461, 0.2462], ["Al", 0.289, 0.1048, 0.6892], ["O", 0.1822, 0.3633, 0.8845], ["Al", 0.8477, 0.0465, 0.2305], ["O", 0.7868, 0.6815, 0.0059], ["O", 0.7794, 0.1498, 0.3324], ["Al", 0.5982, 0.2578, 0.9184], ["O", 0.1197, 0.9504, 0.4473], ["O", 0.8819, 0.7256, 0.7773], ["O", 0.1804, 0.1228, 0.5728], ["Al", 0.8652, 0.2754, 0.7938], ["Al", 0.235, 0.6654, 0.5963], ["Al", 0.4207, 0.0826, 0.9393], ["Al", 0.9862, 0.6664, 0.6721], ["O", 0.8657, 0.3221, 0.4512], ["O", 0.4197, 0.4711, 0.8554], ["O", 0.6308, 0.4088, 0.0035], ["Al", 0.4264, 0.5338, 0.2229], ["O", 0.2965, 0.2281, 0.376], ["Al", 0.5415, 0.5364, 0.4782], ["Al", 0.3138, 0.9226, 0.1901], ["O", 0.2762, 0.3719, 0.6612], ["O", 0.4283, 0.1812, 0.6522], ["Y", 0.8241, 0.9585, 0.6975], ["Y", 0.7068, 0.7199, 0.1814], ["O", 0.492, 0.494, 0.6282], ["O", 0.5892, 0.6779, 0.4182], ["Al", 0.2872, 0.4609, 0.9562], ["Al", 0.9788, 0.5921, 0.2884], ["O", 0.3857, 0.4448, 0.0901], ["O", 0.6486, 0.5866, 0.7778], ["O", 0.0636, 0.0534, 0.0064], ["O", 0.0822, 0.8098, 0.9312], ["O", 0.7508, 0.905, 0.2833], ["Al", 0.7877, 0.3865, 0.0406], ["O", 0.6947, 0.4985, 0.5217], ["Al", 0.0684, 0.8676, 0.3214], ["O", 0.1106, 0.7663, 0.6348], ["Al", 0.7665, 0.6501, 0.4744], ["O", 0.2141, 0.6018, 0.9821], ["O", 0.0429, 0.6412, 0.1467], ["Y", 0.9916, 0.6162, 0.9516], ["O", 0.4379, 0.8911, 0.2876], ["O", 0.7727, 0.2457, 0.9373], ["O", 0.1772, 0.2317, 0.09], ["Y", 0.1739, 0.3575, 0.4647], ["O", 0.9012, 0.4485, 0.9551], ["Al", 0.1447, 0.2048, 0.9338], ["O", 0.3144, 0.6474, 0.7299], ["O", 0.0405, 0.3646, 0.6205], ["Al", 0.7403, 0.9315, 0.4403], ["O", 0.2668, 0.1164, 0.8527], ["Al", 0.0869, 0.1125, 0.1696], ["O", 0.1984, 0.8107, 0.2426], ["O", 0.9377, 0.1874, 0.15], ["O", 0.4887, 0.6739, 0.9206], ["O", 0.5882, 0.0056, 0.445], ["O", 0.8073, 0.3773, 0.2013], ["Al", 0.4278, 0.3544, 0.7161], ["Al", 0.132, 0.9398, 0.6089], ["Al", 0.8092, 0.1786, 0.5134], ["Al", 0.476, 0.6189, 0.7569], ["O", 0.3049, 0.7514, 0.4774], ["Al", 0.0157, 0.9477, 0.8946], ["O", 0.3213, 0.8047, 0.0617], ["O", 0.5068, 0.7634, 0.674], ["Y", 0.5784, 0.0237, 0.2263], ["O", 0.9056, 0.5904, 0.5543], ["O", 0.4404, 0.2424, 0.9629], ["O", 0.202, 0.5543, 0.4856], ["Y", 0.4792, 0.8329, 0.4782], ["Al", 0.183, 0.1045, 0.4036], ["O", 0.7617, 0.0519, 0.0943], ["O", 0.2851, 0.6029, 0.244], ["Al", 0.2127, 0.6757, 0.369], ["O", 0.6091, 0.0018, 0.6725], ["O", 0.2829, 0.9393, 0.6785]]}, "structure_after_r2scan": {"lattice_angstrom": [[11.181, 0.072, 0.027], [0.072, 10.821, 0.177], [0.027, 0.177, 10.824]], "sites_fractional": [["O", 0.8414, 0.1677, 0.6799], ["Al", 0.7468, 0.689, 0.8602], ["Al", 0.9056, 0.423, 0.5761], ["O", 0.811, 0.4076, 0.705], ["O", 0.9925, 0.2181, 0.8779], ["O", 0.4443, 0.9187, 0.8788], ["O", 0.525, 0.6301, 0.1218], ["Al", 0.5158, 0.5224, 0.9802], ["O", 0.0518, 0.7078, 0.3709], ["O", 0.6516, 0.2305, 0.5159], ["O", 0.0566, 0.1951, 0.3399], ["O", 0.6888, 0.847, 0.8512], ["O", 0.393, 0.0503, 0.0916], ["O", 0.8357, 0.0174, 0.5088], ["O", 0.8289, 0.6345, 0.3207], ["Al", 0.4801, 0.7902, 0.0185], ["Y", 0.6571, 0.3249, 0.3301], ["O", 0.8637, 0.9902, 0.9111], ["O", 0.5382, 0.216, 0.2305], ["Y", 0.2717, 0.7994, 0.8464], ["Al", 0.9264, 0.299, 0.2891], ["Al", 0.1967, 0.6999, 0.1122], ["Al", 0.6586, 0.4582, 0.6805], ["Y", 0.3452, 0.2315, 0.1888], ["Al", 0.7048, 0.9664, 0.9745], ["O", 0.5964, 0.0871, 0.9355], ["Al", 0.5583, 0.8899, 0.7654], ["Al", 0.8944, 0.1366, 0.9991], ["Al", 0.5636, 0.1155, 0.5814], ["O", 0.9839, 0.9727, 0.2379], ["O", 0.0874, 0.5611, 0.7531], ["O", 0.6043, 0.8698, 0.077], ["O", 0.0214, 0.4371, 0.3174], ["O", 0.5884, 0.3263, 0.7531], ["O", 0.4991, 0.4719, 0.3395], ["Al", 0.1479, 0.4102, 0.7379], ["O", 0.7672, 0.7918, 0.5445], ["O", 0.032, 0.9631, 0.7403], ["O", 0.216, 0.0489, 0.2477], ["Al", 0.2847, 0.1024, 0.688], ["O", 0.1834, 0.3653, 0.8924], ["Al", 0.8425, 0.0411, 0.2411], ["O", 0.7794, 0.6703, 0.0188], ["O", 0.795, 0.1662, 0.3298], ["Al", 0.607, 0.2555, 0.9081], ["O", 0.118, 0.9479, 0.4492], ["O", 0.8886, 0.7146, 0.7874], ["O", 0.1758, 0.1237, 0.5721], ["Al", 0.8709, 0.2794, 0.792], ["Al", 0.2251, 0.6585, 0.5983], ["Al", 0.4233, 0.08, 0.9314], ["Al", 0.9885, 0.6641, 0.674], ["O", 0.8689, 0.325, 0.4571], ["O", 0.4189, 0.4727, 0.8513], ["O", 0.6265, 0.4045, 0.9993], ["Al", 0.422, 0.5399, 0.2127], ["O", 0.289, 0.2279, 0.3792], ["Al", 0.549, 0.5566, 0.466], ["Al", 0.3084, 0.9284, 0.1833], ["O", 0.2825, 0.3529, 0.6734], ["O", 0.4301, 0.1608, 0.6583], ["Y", 0.8319, 0.959, 0.7041], ["Y", 0.6975, 0.7177, 0.1943], ["O", 0.5016, 0.5188, 0.6172], ["O", 0.5811, 0.7018, 0.3978], ["Al", 0.2894, 0.4631, 0.9553], ["Al", 0.9791, 0.5909, 0.2838], ["O", 0.3896, 0.44, 0.0876], ["O", 0.6486, 0.5863, 0.785], ["O", 0.0657, 0.0532, 0.0138], ["O", 0.0976, 0.8079, 0.9446], ["O", 0.743, 0.9092, 0.2926], ["Al", 0.7843, 0.3906, 0.0346], ["O", 0.6978, 0.5112, 0.5129], ["Al", 0.0699, 0.8663, 0.3225], ["O", 0.1038, 0.7657, 0.6283], ["Al", 0.7866, 0.6477, 0.4784], ["O", 0.22, 0.6049, 0.98], ["O", 0.0447, 0.6395, 0.1422], ["Y", 0.0008, 0.608, 0.9502], ["O", 0.4277, 0.9037, 0.286], ["O", 0.7754, 0.2469, 0.933], ["O", 0.1765, 0.2343, 0.0929], ["Y", 0.1599, 0.3483, 0.4658], ["O", 0.8959, 0.4505, 0.9439], ["Al", 0.1434, 0.2013, 0.9375], ["O", 0.317, 0.6541, 0.7232], ["O", 0.0398, 0.3581, 0.6344], ["Al", 0.7269, 0.9216, 0.4533], ["O", 0.2599, 0.1101, 0.8534], ["Al", 0.0813, 0.1189, 0.1754], ["O", 0.1926, 0.8165, 0.2327], ["O", 0.9383, 0.1975, 0.145], ["O", 0.478, 0.6787, 0.9055], ["O", 0.5808, 0.0009, 0.4545], ["O", 0.7991, 0.386, 0.1975], ["Al", 0.4233, 0.325, 0.7527], ["Al", 0.1299, 0.9358, 0.6125], ["Al", 0.8085, 0.1796, 0.5139], ["Al", 0.4756, 0.6248, 0.7429], ["O", 0.2946, 0.7422, 0.472], ["Al", 0.0234, 0.9452, 0.904], ["O", 0.3278, 0.8088, 0.0613], ["O", 0.5117, 0.7763, 0.6695], ["Y", 0.5718, 0.0233, 0.2221], ["O", 0.9163, 0.5854, 0.5566], ["O", 0.4399, 0.2438, 0.9074], ["O", 0.1957, 0.5434, 0.4899], ["Y", 0.4558, 0.8389, 0.4773], ["Al", 0.1778, 0.101, 0.4047], ["O", 0.7671, 0.0507, 0.0991], ["O", 0.2805, 0.6017, 0.2378], ["Al", 0.2086, 0.6633, 0.367], ["O", 0.6297, 0.0094, 0.6857], ["O", 0.2794, 0.9351, 0.6744]]}, "run_times": ["r²SCAN and HSE06 on the channel's crystal in our DFT code (4 atoms): 11 s on 16 vCPUs (Intel Xeon).", "melt and quench of the insulator on the channel with PET-MAD, 10 runs (302 atoms): 783 to 1,766 s each on 16 vCPUs (AMD EPYC, Intel Xeon).", "r²SCAN relaxation of the stack in our DFT code, 10 runs (392 atoms): 323 to 1,390 s each on 16 vCPUs (AMD EPYC, Intel Xeon).", "melt, quench and vibrations of the glass with PET-MAD, on its energy's gradient, 6 runs (115 atoms): 5,129 to 5,191 s each on 4 vCPUs (AMD EPYC).", "r²SCAN relaxation of the glass in our DFT code, 6 runs (115 atoms): 86 to 581 s each on 16 vCPUs (AMD EPYC, Intel Xeon).", "levels of the glass in our DFT code, once with HSE06 and twice with dielectric-dependent PBE0, 6 runs (115 atoms): 126 to 533 s each on 16 vCPUs (AMD EPYC, Intel Xeon)."]}